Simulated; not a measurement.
{"series": "Ions by the loss of NSi2H6 from MMe2(NSi2H6), in the gas", "what_changes": "the central atom, M", "about": "These values are gathered from the members' own records, and the series may have further members that aren't given here. A pair of members is compared in the methods that have both. The methods disagree on it if two put it in opposite orders, each by more than any stated margin, and it's otherwise too close to tell if one is within that margin. Signs are counted likewise. A percentage is null where the mean size is within the margin. Agreement between methods doesn't show that they're right.", "quantities": [{"quantity": "the threshold at 0 K of dissociative attachment, with the electron on what is lost, in eV", "methods_and_checks": ["A threshold is the least energy that an electron has to bring for the parts at rest, with no barrier or resonance calculated, and a negative one means that the step gives out energy. Single points in PySCF, in a triple-zeta basis with diffuse functions (quadruple zeta for CCSD(T)), on ωB97X-D3(BJ) structures, with a shared spin–orbit shift and, unless the value is vertical, zero-point energy. A member may never have been made. Each ion has the lowest form that any start reached. Other isomers weren't searched for, and may lie lower. Thresholds of attachment aren't checked against measurements."], "members": [{"member": "e⁻ + BMe2(NSi2H6) → BMe2 + NSi2H6⁻", "ωB97M-V": 2.85, "PBE0-D3(BJ)": 2.73, "r²SCAN-D4": 2.52, "B2GP-PLYP-D3(BJ)": 2.82, "CCSD(T)": 2.79}, {"member": "e⁻ + AlMe2(NSi2H6) → AlMe2 + NSi2H6⁻", "ωB97M-V": 2.07, "PBE0-D3(BJ)": 1.89, "r²SCAN-D4": 1.81, "B2GP-PLYP-D3(BJ)": 2.08, "CCSD(T)": 2.02}, {"member": "e⁻ + GaMe2(NSi2H6) → GaMe2 + NSi2H6⁻", "ωB97M-V": 1.31, "PBE0-D3(BJ)": 1.3, "r²SCAN-D4": 1.2, "B2GP-PLYP-D3(BJ)": 1.48, "CCSD(T)": 1.43}, {"member": "e⁻ + InMe2(NSi2H6) → InMe2 + NSi2H6⁻", "ωB97M-V": 0.73, "PBE0-D3(BJ)": 0.7, "r²SCAN-D4": 0.57, "B2GP-PLYP-D3(BJ)": 0.87, "CCSD(T)": 0.79}], "agreement": {"margin": 0.05, "all methods": {"on_each_member's_sign": {"agree": 4, "disagree": 0}, "on_each_pair's_order": {"agree": 6, "disagree": 0}}, "PBE0-D3(BJ) against ωB97M-V": {"on_each_member's_sign": {"agree": 4, "disagree": 0}, "on_each_pair's_order": {"agree": 6, "disagree": 0}, "mean_difference": -0.085, "mean_absolute_difference_as_percent_of_the_mean_size": 4.9, "mean_absolute_difference_in_changes_between_members_as_percent_of_their_mean_size": 8.4}, "r²SCAN-D4 against ωB97M-V": {"on_each_member's_sign": {"agree": 4, "disagree": 0}, "on_each_pair's_order": {"agree": 6, "disagree": 0}, "mean_difference": -0.215, "mean_absolute_difference_as_percent_of_the_mean_size": 12.4, "mean_absolute_difference_in_changes_between_members_as_percent_of_their_mean_size": 10.7}, "B2GP-PLYP-D3(BJ) against ωB97M-V": {"on_each_member's_sign": {"agree": 4, "disagree": 0}, "on_each_pair's_order": {"agree": 6, "disagree": 0}, "mean_difference": 0.0725, "mean_absolute_difference_as_percent_of_the_mean_size": 5.0, "mean_absolute_difference_in_changes_between_members_as_percent_of_their_mean_size": 10.3}, "CCSD(T) against ωB97M-V": {"on_each_member's_sign": {"agree": 4, "disagree": 0}, "on_each_pair's_order": {"agree": 6, "disagree": 0}, "mean_difference": 0.0175, "mean_absolute_difference_as_percent_of_the_mean_size": 4.2, "mean_absolute_difference_in_changes_between_members_as_percent_of_their_mean_size": 9.1}}}, {"quantity": "the threshold at 0 K of dissociative ionisation, in eV", "methods_and_checks": ["A threshold is the least energy that an electron has to bring for the parts at rest, with no barrier or resonance calculated, and a negative one means that the step gives out energy. Single points in PySCF, in a triple-zeta basis with diffuse functions (quadruple zeta for CCSD(T)), on ωB97X-D3(BJ) structures, with a shared spin–orbit shift and, unless the value is vertical, zero-point energy. A member may never have been made. Each ion has the lowest form that any start reached. Other isomers weren't searched for, and may lie lower. The check that follows covers only the members that are marked as within it. On 16 measured thresholds of dissociative ionisation (of halomethanes, three hydrides and three carbonyls), ωB97M-V is off by a mean of 0.25 eV (2.1%), which passes the limit of 3% that was set beforehand, as do its trends."], "members": [{"member": "e⁻ + BMe2(NSi2H6) → BMe2⁺ + NSi2H6 + 2 e⁻", "ωB97M-V": 11.68, "PBE0-D3(BJ)": 11.67, "r²SCAN-D4": 11.48, "B2GP-PLYP-D3(BJ)": 11.76, "CCSD(T)": 11.9}, {"member": "e⁻ + AlMe2(NSi2H6) → AlMe2⁺ + NSi2H6 + 2 e⁻", "ωB97M-V": 11.03, "PBE0-D3(BJ)": 10.95, "r²SCAN-D4": 10.93, "B2GP-PLYP-D3(BJ)": 11.13, "CCSD(T)": 11.23}, {"member": "e⁻ + GaMe2(NSi2H6) → GaMe2⁺ + NSi2H6 + 2 e⁻", "ωB97M-V": 10.17, "PBE0-D3(BJ)": 10.07, "r²SCAN-D4": 10.05, "B2GP-PLYP-D3(BJ)": 10.3, "CCSD(T)": 10.42}, {"member": "e⁻ + InMe2(NSi2H6) → InMe2⁺ + NSi2H6 + 2 e⁻", "ωB97M-V": 9.52, "PBE0-D3(BJ)": 9.36, "r²SCAN-D4": 9.32, "B2GP-PLYP-D3(BJ)": 9.6, "CCSD(T)": 9.68}], "agreement": {"margin": 0.05, "all methods": {"on_each_member's_sign": {"agree": 4, "disagree": 0}, "on_each_pair's_order": {"agree": 6, "disagree": 0}}, "PBE0-D3(BJ) against ωB97M-V": {"on_each_member's_sign": {"agree": 4, "disagree": 0}, "on_each_pair's_order": {"agree": 6, "disagree": 0}, "mean_difference": -0.0875, "mean_absolute_difference_as_percent_of_the_mean_size": 0.8, "mean_absolute_difference_in_changes_between_members_as_percent_of_their_mean_size": 6.4}, "r²SCAN-D4 against ωB97M-V": {"on_each_member's_sign": {"agree": 4, "disagree": 0}, "on_each_pair's_order": {"agree": 6, "disagree": 0}, "mean_difference": -0.155, "mean_absolute_difference_as_percent_of_the_mean_size": 1.5, "mean_absolute_difference_in_changes_between_members_as_percent_of_their_mean_size": 5.2}, "B2GP-PLYP-D3(BJ) against ωB97M-V": {"on_each_member's_sign": {"agree": 4, "disagree": 0}, "on_each_pair's_order": {"agree": 6, "disagree": 0}, "mean_difference": 0.0975, "mean_absolute_difference_as_percent_of_the_mean_size": 0.9, "mean_absolute_difference_in_changes_between_members_as_percent_of_their_mean_size": 2.3}, "CCSD(T) against ωB97M-V": {"on_each_member's_sign": {"agree": 4, "disagree": 0}, "on_each_pair's_order": {"agree": 6, "disagree": 0}, "mean_difference": 0.208, "mean_absolute_difference_as_percent_of_the_mean_size": 2.0, "mean_absolute_difference_in_changes_between_members_as_percent_of_their_mean_size": 4.0}}}, {"quantity": "the threshold at 0 K of dissociative attachment, with the electron on what remains, in eV", "methods_and_checks": ["A threshold is the least energy that an electron has to bring for the parts at rest, with no barrier or resonance calculated, and a negative one means that the step gives out energy. Single points in PySCF, in a triple-zeta basis with diffuse functions (quadruple zeta for CCSD(T)), on ωB97X-D3(BJ) structures, with a shared spin–orbit shift and, unless the value is vertical, zero-point energy. A member may never have been made. Each ion has the lowest form that any start reached. Other isomers weren't searched for, and may lie lower. Thresholds of attachment aren't checked against measurements."], "members": [{"member": "e⁻ + BMe2(NSi2H6) → BMe2⁻ + NSi2H6", "ωB97M-V": 5.76, "PBE0-D3(BJ)": 5.7, "r²SCAN-D4": 5.52, "B2GP-PLYP-D3(BJ)": 5.81, "CCSD(T)": 5.67}, {"member": "e⁻ + AlMe2(NSi2H6) → AlMe2⁻ + NSi2H6", "ωB97M-V": 4.11, "PBE0-D3(BJ)": 3.98, "r²SCAN-D4": 3.95, "B2GP-PLYP-D3(BJ)": 4.22, "CCSD(T)": 4.07}, {"member": "e⁻ + GaMe2(NSi2H6) → GaMe2⁻ + NSi2H6", "ωB97M-V": 3.31, "PBE0-D3(BJ)": 3.27, "r²SCAN-D4": 3.17, "B2GP-PLYP-D3(BJ)": 3.5, "CCSD(T)": 3.42}, {"member": "e⁻ + InMe2(NSi2H6) → InMe2⁻ + NSi2H6", "ωB97M-V": 2.48, "PBE0-D3(BJ)": 2.4, "r²SCAN-D4": 2.26, "B2GP-PLYP-D3(BJ)": 2.58, "CCSD(T)": 2.51}], "agreement": {"margin": 0.05, "all methods": {"on_each_member's_sign": {"agree": 4, "disagree": 0}, "on_each_pair's_order": {"agree": 6, "disagree": 0}}, "PBE0-D3(BJ) against ωB97M-V": {"on_each_member's_sign": {"agree": 4, "disagree": 0}, "on_each_pair's_order": {"agree": 6, "disagree": 0}, "mean_difference": -0.0775, "mean_absolute_difference_as_percent_of_the_mean_size": 2.0, "mean_absolute_difference_in_changes_between_members_as_percent_of_their_mean_size": 2.7}, "r²SCAN-D4 against ωB97M-V": {"on_each_member's_sign": {"agree": 4, "disagree": 0}, "on_each_pair's_order": {"agree": 6, "disagree": 0}, "mean_difference": -0.19, "mean_absolute_difference_as_percent_of_the_mean_size": 4.9, "mean_absolute_difference_in_changes_between_members_as_percent_of_their_mean_size": 3.4}, "B2GP-PLYP-D3(BJ) against ωB97M-V": {"on_each_member's_sign": {"agree": 4, "disagree": 0}, "on_each_pair's_order": {"agree": 6, "disagree": 0}, "mean_difference": 0.112, "mean_absolute_difference_as_percent_of_the_mean_size": 2.9, "mean_absolute_difference_in_changes_between_members_as_percent_of_their_mean_size": 4.0}, "CCSD(T) against ωB97M-V": {"on_each_member's_sign": {"agree": 4, "disagree": 0}, "on_each_pair's_order": {"agree": 6, "disagree": 0}, "mean_difference": 0.0025, "mean_absolute_difference_as_percent_of_the_mean_size": 1.7, "mean_absolute_difference_in_changes_between_members_as_percent_of_their_mean_size": 6.3}}}]}